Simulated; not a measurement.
{"formula": "K2NiCr2Se6", "space_group": "C2/m", "property": "magnetic ordering temperature, exchange couplings and magnons", "method": {"name": "r²SCAN fit to collinear orders' energies, with a classical Monte Carlo", "program": "The DFT code and UppASD 6.0.2", "known_error": "On insulators in our tests, it came within a quarter of the measured ordering temperature for 8 of 17, and was mostly too high."}, "notes": ["These values belong to the calculated collinear order, which may well not be the real one, and another order would have others.", "The couplings are from the energies of collinear orders, with the relaxed crystal held. 14 runs were made, in cells of up to 22 atoms. The k-meshes have 36 to 81 points.", "The Curie–Weiss temperature is much rougher than an ordering temperature, and can have the wrong sign where couplings compete.", "A coupling's neighbours are the number of such pairs that an atom of its first site has, on average.", "With the same couplings, quantum spins S would have mean-field and Curie–Weiss temperatures (S + 1)/S times as large as these classical ones.", "For Cr, Mn, Fe and Ni, r²SCAN's couplings are about 1.2 to 2.2 times too strong (judging by Alaei et al., arXiv:2504.15764). Classical spins order too low, which partly hides that in the temperature.", "The remaining notes are on the crystal's structure and ground state.", "r²SCAN can choose the wrong magnetic order, or give one to a crystal that really has none."], "caution": "Some of these results are doubtful; see the notes after them.", "values": {"neel_temperature_K": 20, "mean_field_temperature_K": 141, "curie_weiss_temperature_K": 63, "model_keeps_the_order": null, "magnon_bandwidth_meV": null, "mean_spins_with_what_they_induce_μB": {"Cr": 3.0}, "chief_couplings": [{"pair": "Cr–Cr", "distance_Å": 3.65, "neighbours": 1, "spins": "opposed", "J_meV": 5.9}, {"pair": "Cr–Cr", "distance_Å": 3.69, "neighbours": 2, "spins": "parallel", "J_meV": 13.2}, {"pair": "Cr–Cr", "distance_Å": 6.36, "neighbours": 4, "spins": "opposed", "J_meV": -0.22}, {"pair": "Cr–Cr", "distance_Å": 7.34, "neighbours": 1, "spins": "opposed", "J_meV": -14.9}]}, "structure": {"cell": {"a": 6.388, "b": 10.992, "c": 7.941, "beta": 105.84}, "sites": [["K", "4g", 0, 0.1714, 0], ["Ni", "2c", 0, 0, 0.5], ["Cr", "4h", 0, 0.3338, 0.5], ["Se", "4i", 0.2596, 0, 0.3238], ["Se", "8j", 0.2202, 0.1596, 0.6728]], "relaxed_in": "r²SCAN", "starting_structure": "a calculated one from the Alexandria database"}, "ground_state": {"method": "r²SCAN", "program": "dft", "energy_above_hull_meV_per_atom": 25, "magnetic_order": "antiferromagnetic"}, "notes_on_the_results": {"notes": ["They are fitted to E = −Σ J e·e over pairs of unit vectors, so a positive J favours parallel spins. There are 6 couplings, out to 7.9 Å, which take in those of longer bonds. Of the couplings, 2 are too small to tell from none, and taken as none. The fit has no separate term for one bond within that reach, at 7.36 Å, so its coupling is either missing or taken in by others. The fit misses the energies by 0.08 meV per spin, where those energies span 35 meV per spin.", "All of one atom's couplings add up to: Cr +36.3 meV. In such a sum each counts as positive where it favours this order. In the model, parallel spins lie 10.0 meV per spin above this order, with the structure held.", "Cooled in UppASD, the model ends in a spiral or canted state, 0.13 meV per spin below this order. That gain is 0.7% of the cooled state's energy. In that state the Cr–Cr pairs at 3.65 Å that are opposed in this order have a mean cosine of −0.47, and the Cr–Cr pairs at 3.69 Å that are parallel in this order have a mean cosine of +0.93. The gain is under twice what the fit misses its own energies by, so it doesn't show which state is really lower.", "In a classical Monte Carlo (UppASD) the cooled state orders at 20 K, against 141 K in mean field. That state isn't the collinear order that was calculated, but is nearly level with it and has no net moment either, so its temperatures are taken for the crystal's. In one direction its order has next to no stiffness, since its layers or chains are hardly coupled or since couplings cancel, and a lone layer or chain of such spins never quite orders. So the Monte Carlo's figure is only an estimate: the temperature at which the order spreads across the finite sample that was simulated, or across one of its layers. Whether and where the real crystal orders would depend on its anisotropy and on quantum fluctuations, which are left out.", "The remaining notes are on the crystal's structure and ground state.", "Without a U, the gap in r²SCAN of a compound with moments on an open d shell can be several times too narrow."]}, "run_times": {"this_property": ["r²SCAN single point, 12 runs (22 atoms, spin-polarised): from 16 s (36 k-points) to 40 s (45 k-points) on 16 vCPUs (Intel Xeon), summing to 5.4 min.", "r²SCAN single point, 2 runs (11 atoms, 81 k-points, spin-polarised): 38 to 49 s each on 4 vCPUs (Intel Xeon).", "UppASD, classical Heisenberg Monte Carlo temperature scan with the model's ground state (4 spins and 16 couplings per cell, supercells of some thousands of spins): 70 s on 16 vCPUs (AMD EPYC).", "Together these used 1.9 vCPU-hours."]}}